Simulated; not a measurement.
{"formula": "TeO2", "space_group": "Pbca", "property": "surface energy and band edges", "of": {"face": "(0 1 0)", "termination": "O, with Te at 1.10 Å, O at 2.20 Å and O at 3.52 Å beneath it as cut"}, "method": {"name": "r²SCAN+rVV10 on a slab, with HSE06 for the band edges that are marked so", "program": "dft", "known_error": "In our tests on ten faces, ionisation energies were on average 0.4 eV off in HSE06 and 0.8 in r²SCAN, and up to 1.1 and 1.7 too low (MgO), and seven faces' affinities 0.3 and 0.4 eV off on average, and up to 0.9 and 1.2; the surface energy is untested."}, "notes": ["The band edges are the crystal's own, and leave out the face's states in the gap.", "Layers, chains or molecules can stay where the learned potential left them, with forces under the limit, so the outer atoms' moves are unsure.", "The cut breaks no bond between nearest neighbours.", "The slab is bare and stoichiometric. A learned potential (PET-OMat) chose its cut and starting positions, from which r²SCAN+rVV10 relaxed it, with its middle held. A reconstruction may have been missed.", "The values leave out spin–orbit coupling.", "The remaining notes are on the crystal's structure and ground state.", "A crystal with this formula and space group has been made, but this one began from another, predicted structure, and needn't have the same arrangement of atoms.", "The gap in r²SCAN+rVV10 is typically 20 to 30% too narrow, by our tests."], "values": {"surface_energy_J_per_m2": 0.41, "ionisation_energy_eV": 6.97, "electron_affinity_eV": 3.92, "ionisation_energy_hse06_eV": 7.46, "electron_affinity_hse06_eV": 3.59, "gap_at_face_eV": 2.89, "empty_surface_states_below_conduction_bottom_eV": 0.16, "tensile_surface_stress_averaged_over_directions_N_per_m": -0.1, "outer_atoms_move_out_from_slab_middle_A": {"O": -0.05}}, "structure": {"cell": {"a": 5.21, "b": 13.784, "c": 5.105}, "sites": [["Te", "8c", 0.1869, 0.1276, 0.0755], ["O", "8c", 0.0171, 0.2076, 0.3325], ["O", "8c", 0.1375, 0.5476, 0.3272]], "relaxed_in": "r²SCAN+rVV10", "starting_structure": "a calculated one from the Alexandria database", "slab": {"atoms": 48, "thickness_A": 27.6, "surface_cell": {"a": 5.21, "b": 5.11, "gamma": 90.0}}}, "ground_state": {"method": "r²SCAN+rVV10", "program": "dft", "energy_above_hull_meV_per_atom": 9, "magnetic_order": "none"}, "notes_on_the_results": {"notes": ["Another cut of this face gives 0.39 J/m².", "The remaining notes are on the crystal's structure and ground state.", "The crystal lies 9 meV per atom above another structure of this formula, a measured one (COD 1530871) in space group P4_32_12, whose strongest bonds, judged by their lengths, form a three-dimensional network."]}, "run_times": {"this_property": ["The learned potential PET-OMat, first guess at the structure, which DFT may not use (24 atoms): 11 s on 4 vCPUs (Intel Xeon).", "The learned potential PET-OMat, screening and relaxations of candidate slabs, 4 runs: from 52 s (at most 128 atoms, 1 face) to 10 min (at most 128 atoms, 13 faces) on 16 vCPUs (AMD EPYC), summing to 18 min.", "r²SCAN+rVV10 relaxation in a fixed cell, 10 runs (cell with vacuum): from 13 s (24 atoms, 16 k-points, 7 steps) to 60 s (120 atoms, 4 k-points, 5 steps) on 16 vCPUs (AMD EPYC), summing to 6.0 min.", "r²SCAN+rVV10 single point, 10 runs (cell with vacuum): from 12 s (72 atoms, 3 k-points) to 63 s (120 atoms, 8 k-points) on 16 vCPUs (AMD EPYC), summing to 4.3 min.", "r²SCAN+rVV10 single point, 8 runs: from 14 s (24 atoms, 9 k-points, cell with vacuum) to 23 s (24 atoms, 16 k-points, cell with vacuum) on 4 vCPUs (AMD EPYC), summing to 2.4 min.", "r²SCAN+rVV10 single point with band energies, 5 runs (cell with vacuum): from 36 s (48 atoms, 16 k-points, bands at 28 k-points) to 2.8 min (120 atoms, 8 k-points, bands at 18 k-points) on 16 vCPUs (AMD EPYC), summing to 6.7 min.", "r²SCAN+rVV10 single point with band energies (24 atoms, 18 k-points, bands at 1 k-point): 10 s on 4 vCPUs (AMD EPYC).", "HSE06 single point, 6 runs: from 14 s (24 atoms, 18 k-points) to 2.2 min (72 atoms, 3 k-points, cell with vacuum) on 16 vCPUs (AMD EPYC), summing to 5.0 min.", "Together these used 11 vCPU-hours.", "These runs were for 5 cuts of its faces together."]}}